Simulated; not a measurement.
{"formula": "Ti3NiAl3Si2", "space_group": "P-62m", "property": "plasma frequency and Fermi velocity", "method": {"name": "r²SCAN", "program": "The DFT code and BoltzTraP2 26.3.1", "known_error": "In our tests on 28 metals, its plasma frequencies missed the measured ones by 13% in the median and were mostly too high, most of all in the magnets Fe and FeSn, at 1.7 and 2.6 times the measured."}, "notes": ["BoltzTraP2 interpolated the bands from 140 irreducible k-points. The sums over the Fermi surface are at 300 K, without spin–orbit coupling. The plasma frequency is Drude's, unscreened. All electrons are taken to have one mean free path λ, which isn't calculated. Correlations that make electrons heavier are left out.", "These are the figures of the magnetic order that is given, and can change much with that order."], "caution": "The crystal's structure or ground state is in some doubt; see the notes after the results.", "structure": {"cell": {"a": 6.476, "c": 3.6}, "sites": [["Ti", "3f", 0.4048, 0, 0], ["Ni", "1a", 0, 0, 0], ["Al", "3g", 0.7549, 0, 0.5], ["Si", "2d", "1/3", "2/3", 0.5]], "relaxed_in": "r²SCAN", "starting_structure": "a calculated one from the Alexandria database"}, "values": {"plasma_frequency_eV": 2.86, "rms_fermi_velocity_1e5_m_per_s": 2.69, "resistivity_times_mean_free_path_1e-16_ohm_m2": 18.0, "lowest_plasma_frequency_eV": 2.45, "highest_plasma_frequency_eV": 3.05, "resistivity_times_mean_free_path_along_best_axis_1e-16_ohm_m2": 17.4, "resistivity_times_mean_free_path_along_worst_axis_1e-16_ohm_m2": 19.4, "spin_polarisation_of_current_percent": -41}, "ground_state": {"method": "r²SCAN", "program": "dft", "energy_above_hull_meV_per_atom": 82, "magnetic_order": "ferromagnetic", "kind_of_order_is_decided_in_this_method": false}, "notes_on_the_results": {"notes": ["The plasma frequency is 3.05 eV in the ab plane and 2.45 along c, with a root mean square of 2.86.", "The resistivity times λ is 17.4 × 10⁻¹⁶ Ω m² in the ab plane and 19.4 along c, with a harmonic mean of 18.0.", "The mean plasma frequency is 1.55 eV for the majority spin and 2.41 eV for the minority spin, which add in squares. In these sums the two spins have 0.27 and 0.36 states per eV and atom, with root-mean-square velocities of 2.23 and 2.98 × 10⁵ m/s. With one relaxation time, the current's spin polarisation is 41%, in favour of the minority spin.", "The remaining notes are on the crystal's structure and ground state.", "The magnetic order is undecided, since the lowest states are too close to rank with confidence. DFT often gives a metal weak moments that the real one lacks, so this one's may not be real."]}, "run_times": {"this_property": ["r²SCAN single point with band energies, 3 runs (9 atoms, 896 k-points, spin-polarised): from 10 s (bands at 56 k-points) to 23 s (bands at 140 k-points) on 16 vCPUs, summing to 51 s.", "BoltzTraP2, band interpolation and Boltzmann transport, 2 runs (9 atoms, 11 bands): 5 s (56 irreducible k-points) and 6 s (140 irreducible k-points) on 4 vCPUs (AMD EPYC).", "Together these used 14 vCPU-minutes."]}}